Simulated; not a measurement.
{"formula": "LaMnSi2", "space_group": "Cmcm", "property": "surface energy and work function", "of": {"face": "(1 0 0)", "termination": "LaMnSi2, with LaMnSi2 at 2.13 Å beneath it as cut"}, "method": {"name": "r²SCAN on a slab", "program": "dft", "known_error": "In our r²SCAN tests on four faces of Fe and Ni, work functions were 0.25 to 1.0 eV too low, and Fe's mean surface energy matched measurement; other magnets' are untested."}, "notes": ["The slab was started in the crystal's magnetic order, and no other was tried at the face.", "The surface stress is rough: in our test on one face of a metal, it went from 0.8 to 1.9 N/m with the mesh and the thickness.", "The moments are sizes, for each element's outermost atoms, however deep those lie. Each is within a sphere whose radius is about 0.4 of its atom's shortest bond, so a change in that bond at the face changes the value by that alone.", "The cut breaks 27.2 La–Si (3.17 to 3.25 Å), 5.4 La–Mn (3.42 Å), 5.4 Mn–Mn (2.98 Å) and 5.4 Mn–Si (2.53 Å) bonds per nm², for the two new faces together.", "The slab is bare and stoichiometric. A learned potential (PET-OMat) chose its cut and starting positions, from which r²SCAN relaxed it. A reconstruction may have been missed, and no other thickness was tried.", "The remaining notes are on the crystal's structure and ground state.", "r²SCAN can give a metal moments that are too large, or that the real one lacks, and can choose the wrong order."], "values": {"surface_energy_J_per_m2": 1.48, "work_function_eV": 3.85, "tensile_surface_stress_averaged_over_directions_N_per_m": 1.1, "outer_atoms_move_out_from_slab_middle_A": {"La": -0.07, "Mn": -0.23, "Si": {"least": -0.08, "greatest": 0.17}}, "moment_within_spheres_of_topmost_atoms_μB": {"Mn": 3.66}, "their_moment_within_spheres_in_the_crystal_μB": {"Mn": 3.5}}, "structure": {"cell": {"a": 4.268, "b": 17.694, "c": 4.159}, "sites": [["La", "4c", 0, 0.0995, 0.25], ["Mn", "4c", 0, 0.7508, 0.25], ["Si", "4c", 0, 0.3272, 0.25], ["Si", "4c", 0, 0.4668, 0.25]], "relaxed_in": "r²SCAN", "starting_structure": "a measured one from the Crystallography Open Database", "slab": {"atoms": 48, "thickness_A": 12.8, "surface_cell": {"a": 4.16, "b": 17.69, "gamma": 90.0}}}, "ground_state": {"method": "r²SCAN", "program": "dft", "energy_above_hull_meV_per_atom": 0, "magnetic_order": "antiferromagnetic"}, "run_times": {"this_property": ["The learned potential PET-OMat, first guess at the structure, which DFT may not use (16 atoms): 11 s on 4 vCPUs (Intel Xeon).", "The learned potential PET-OMat, screening and relaxations of candidate slabs, 3 runs (at most 96 atoms): from 46 s (1 face) to 2.3 min (14 faces) on 16 vCPUs, summing to 4.2 min.", "r²SCAN relaxation in a fixed cell (64 atoms, 18 k-points, spin-polarised, cell with vacuum, 5 steps): 7 s on one H100 GPU.", "r²SCAN relaxation in a fixed cell, 3 runs (spin-polarised, cell with vacuum): from 46 s (16 atoms, 81 k-points, 4 steps) to 2.3 min (48 atoms, 27 k-points, 5 steps) on 16 vCPUs (AMD EPYC), summing to 4.3 min.", "r²SCAN single point, 6 runs (spin-polarised): from 46 s (16 atoms, 169 k-points, cell with vacuum) to 4.3 min (48 atoms, 52 k-points, cell with vacuum) on 16 vCPUs (AMD EPYC), summing to 9.4 min.", "r²SCAN single point, 2 runs (16 atoms, spin-polarised): 2.0 min (624 k-points) and 2.1 min (676 k-points) on 4 vCPUs (Intel Xeon 6975P-C).", "Together these used 5.1 vCPU-hours and 7 s of an H100.", "These runs were for 4 cuts of its faces together."]}}